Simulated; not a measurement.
{"formula": "YPt3", "space_group": "Pm-3m", "property": "an error bar on a formation energy", "method": {"name": "BEEF-vdW's ensemble, starting from the crystal as relaxed in r²SCAN", "program": "VASP 6.6.1", "settings": {"compare": "elements"}, "run_in": "BEEF-vdW", "as_run": ["Energies in BEEF-vdW, by VASP. Each spread is one standard deviation over its ensemble of functionals, with the structures and densities held.", "The crystal was relaxed again in BEEF-vdW, without spin, as its ground state had no moments, and its volume grew by 4.1%."], "by_quantity": ["formation energy: BEEF-vdW, with its ensemble's spread"], "in_general": "The crystal, its elements and competing phases are relaxed in BEEF-vdW, a trained functional with an ensemble of variants (Wellendorff et al., 2012). Of our 124 nonmagnetic compounds, 65% had a measured enthalpy within one spread. BEEF-vdW's formation enthalpies were 0.18 eV per atom too shallow for insulators, 0.12 for carbides, nitrides and borides, and about right for intermetallics. The spread misses errors that all variants share, as in NiO. VASP gives the energies, their parts, forces and stresses, and ASE makes the ensemble's members from the parts. Our own scripts step the structures to their minima, take differences between phases, and work out the members' spread and shares."}, "notes": ["Energies in BEEF-vdW, by VASP. Each spread is one standard deviation over its ensemble of functionals, with the structures and densities held.", "It wasn't set against any competing phase."], "values": {"formation_energy_in_BEEF-vdW_in_eV_per_atom": -1.008, "spread_of_the_formation_energy_over_BEEF-vdW's_ensemble_in_eV_per_atom": 0.108}, "structure": {"cell": {"a": 4.096}, "sites": [["Y", "1a", 0, 0, 0], ["Pt", "3c", 0, 0.5, 0.5]], "relaxed_in": "r²SCAN", "starting_structure": "a measured one from the Crystallography Open Database"}, "notes_on_the_results": {"notes": ["The crystal was relaxed again in BEEF-vdW, without spin, as its ground state had no moments, and its volume grew by 4.1%.", "Formation energy: −1.008 eV per atom, with a spread of 0.108, from hcp Y (space group P6_3/mmc) and fcc Pt (space group Fm-3m, ferromagnetic in BEEF-vdW, unlike the real metal)."], "on_the_method": {"uncertainty_of_the_calculation": {"formation energy": "0.11 eV per atom"}}}, "run_times": {"this_calculation": ["VASP, BEEF-vdW single point (4 atoms, 5×5×5 k-mesh, light settings): 9 s on 16 vCPUs (Intel Xeon).", "The learned potential PET-OMat, finite-difference Hessian to precondition DFT's relaxation, 2 runs (4 atoms): 9 to 10 s each on 4 vCPUs.", "VASP, BEEF-vdW relaxation, 2 runs (4 atoms): 75 s (250 k-points, 4 steps) and 87 s (1,458 k-points, 3 steps) on 16 vCPUs.", "VASP, BEEF-vdW single point with its error ensemble, 3 runs: from 28 s (1 atom, 19×19×19 k-mesh, spin-polarised) to 35 s (2 atoms, 2,250 k-points) on 16 vCPUs (Intel Xeon), summing to 92 s.", "Together these used 71 vCPU-minutes."]}}